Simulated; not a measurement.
{"step": "H in the O vacancy → the vacancy + H on a nearby anion, in a cell of charge +1", "site": "a vacancy of O", "place": "2.5 Å into the monoclinic HfO₂ from interface 1, monoclinic HfO₂(001) under amorphous SiO₂", "stack": "monoclinic HfO₂(001) on amorphous SiO₂", "series": ["the reactions of one O vacancy (at O114, a vacancy of O) in a stack of monoclinic HfO₂(001) on amorphous SiO₂, by the reagent", "the step H in the O vacancy → the vacancy + H on a nearby anion, in a cell of charge +1, at the O vacancy of monoclinic HfO₂ in a stack of monoclinic HfO₂(001) on amorphous SiO₂, by its depth at interface 1, monoclinic HfO₂(001) under amorphous SiO₂"], "model": "The clean cell has 267 atoms and is 11.5 × 11.6 Å in the plane. It repeats 13 Å of monoclinic HfO₂ and 14 Å of amorphous SiO₂, with no vacuum. The periodic stack has 13 Å of monoclinic HfO₂(001), at its own lattice, and 14 Å of amorphous SiO₂, with two abrupt interfaces and no hydrogen. The glass was melted and quenched between the crystal's faces, with springs to keep the crystal whole, on the learned potential NEP89, and then annealed on the learned potential PET-MAD, while a restraint kept the layers from polarising along the normal. This one was chosen from 8 that r²SCAN relaxed, by their energies, gaps, built-in fields and odd coordinations. r²SCAN aged it by keeping whichever of 377 local disturbances lowered it, and relaxed its atoms and its period. It is one model of many possible local structures.", "method": "Plane-wave PAW DFT in our DFT code, with waves that fade out about a cutoff of 510 eV and end at 561, the one k-point (¼, ¼, ¼) and 0.01 eV of Gaussian smearing. A model of springs sketched routes for this step, with its possible partners and the sides from which they meet. A learned potential followed those, and proposed 4 routes. The meta-GGA r²SCAN took a single point at each one's top, and relaxed the ends of each, with all atoms free in a fixed lattice. It ran a climbing-image nudged elastic band of five inner images on 3 of them, and the one with about the lowest top is given, with a preference for the named bonds and for low ends. The screened hybrid HSE06 then relaxed that route's ends and band again. The values in the double range-separated hybrid HISS are single points on HSE06's structures. A charge's periodic images are removed by this study's own solution of Komsa and Pasquarello's model for layered dielectrics. A band edge is the bulk's in the same functional, lined up by the potential in its layer. Every functional's start, top and end were solved with a search for lower electronic states. This is one step at one site of one model, and another mechanism can be lower. The energies have no vibrations, tunnelling or temperature.", "known_errors": "Against 10 measured activation energies of H₂'s reaction with dangling bonds and of the H's loss, with zero-point terms, HSE06 was 0.35 eV off on average (16% of their size). That missed our marks, but beat predicting no change between like cases. The others' mean misses were: HISS 0.36 eV (17%), r²SCAN 0.39 eV (18%). At the Si and Ge of a channel, its barriers counted from H₂ in the gas were on average 0.33 eV too low (21%), and its energies to free an H atom 0.48 eV too high (18%). Some of the measured barriers count from H₂ dissolved in the oxide, which could move that first error by 0.1 eV (6%) either way. Those are all in Si, SiGe, SiC or SiO₂, and no other material's, passivant's or step's energy was checked. In 162 cases drawn at random, a wider search from another seed found a top over 0.1 eV lower in r²SCAN for 11, by up to 1.05 eV (65% of its barrier). In 124 cases, VASP's r²SCAN barrier on the same structures differed by 0.01 eV on average (0.9%).", "conventions": "The reaction energy is the end's less the start's. Each is this route's own local minimum, with the reactants or the products side by side, and their lowest form can lie well under it. Atoms keep their numbers in the clean stack, but for added ones and the site's own H, which follow those, and z runs across the layers. Each near atom is given in one periodic image, so a bond may cross the cell's edge. An IAO charge is an atom's charge in our DFT code's intrinsic atomic orbitals. This thin cell's gap is wider than the bulk's, so it can hold a carrier on atoms that it would leave in a thick layer.", "bonds_in_HSE06": {"broken": ["Hf33–H268", "Hf38–H268", "Hf42–H268", "Hf49–H268"], "formed": ["O92–H268"]}, "barrier_eV": {"HSE06": 3.04, "HISS": 3.26, "r²SCAN": 3.11}, "reverse_barrier_eV": {"HSE06": 0.86, "HISS": 0.98, "r²SCAN": 0.8}, "reaction_energy_eV": {"HSE06": 2.18, "HISS": 2.28, "r²SCAN": 2.31}, "agreement_of_the_functionals": {"spread_of_the_barrier": "0.22 eV, or 7% of HSE06's barrier", "all_give_the_reaction_energy_one_sign": true}, "paths": {"HSE06": {"distance_along_it_angstrom": [0.0, 0.54, 1.0, 1.62, 2.27, 2.85, 3.35], "uncorrected_energy_eV": [0.0, 0.34, 1.51, 3.04, 2.62, 2.25, 2.19], "lengths_angstrom": {"Hf33–H268": [2.31, 2.15, 2.03, 2.06, 2.31, 2.56, 2.62], "Hf38–H268": [2.46, 2.4, 2.41, 2.59, 2.67, 2.87, 3.01], "Hf42–H268": [2.26, 2.1, 2.01, 2.03, 2.22, 2.43, 2.59], "Hf49–H268": [2.03, 2.3, 2.71, 3.19, 3.81, 4.34, 4.59], "O92–H268": [2.41, 2.15, 1.76, 1.1, 0.98, 0.97, 0.97]}}, "r²SCAN": {"distance_along_it_angstrom": [0.0, 0.53, 1.08, 1.67, 2.25, 2.76, 3.3], "uncorrected_energy_eV": [0.0, 0.34, 1.76, 3.11, 2.74, 2.4, 2.32], "lengths_angstrom": {"Hf33–H268": [2.3, 2.14, 2.02, 2.06, 2.31, 2.53, 2.61], "Hf38–H268": [2.46, 2.4, 2.4, 2.58, 2.67, 2.85, 3.01], "Hf42–H268": [2.26, 2.1, 2.0, 2.04, 2.22, 2.41, 2.6], "Hf49–H268": [2.02, 2.3, 2.79, 3.26, 3.82, 4.29, 4.58], "O92–H268": [2.41, 2.16, 1.7, 1.09, 0.98, 0.98, 0.98]}}}, "hydrogen's_vibrations_in_r²SCAN": {"moving_atoms_with_all_others_held": ["H268"], "harmonic_modes_per_cm": {"start": [885, 1034, 1374], "top": ["832i", 1605, 1714], "end": [739, 945, 3411]}, "zero_point_energy_to_add_eV": {"barrier": {"H": 0.002, "D": 0.001}, "reverse_barrier": {"H": -0.11, "D": -0.078}, "reaction_energy": {"H": 0.112, "D": 0.079}}}, "rates": {"about": "Estimates as (kT/h) exp(−barrier/kT), with any zero-point term above, and with no entropy or tunnelling. They are for atoms that already lie as at that end, so the supply of a reactant isn't in them. A barrier under 0.15 eV has none, nor has a path with no top between its ends, or an end that is held or that lies over a dip. The isotope ratio is from the harmonic partition functions of the modes above. An error of 0.1 eV is a factor of 18 at 125 °C, and of 6 at 400 °C.", "forward at 125 °C": {"log10_per_second": {"HSE06": -25.6, "HISS": -28.4, "r²SCAN": -26.5}, "spread_in_decades": 2.8, "rate_over_that_with_D_for_every_moving_H": 1.1}, "forward at 400 °C": {"log10_per_second": {"HSE06": -9.6, "HISS": -11.3, "r²SCAN": -10.2}, "spread_in_decades": 1.7, "rate_over_that_with_D_for_every_moving_H": 1.2}, "reverse at 125 °C": {"log10_per_second": {"HSE06": 3.4, "HISS": 1.9, "r²SCAN": 4.2}, "spread_in_decades": 2.3, "rate_over_that_with_D_for_every_moving_H": 2.9}, "reverse at 400 °C": {"log10_per_second": {"HSE06": 7.5, "HISS": 6.6, "r²SCAN": 8.0}, "spread_in_decades": 1.4, "rate_over_that_with_D_for_every_moving_H": 2.1}}, "electrons_in_HSE06": {"gap of monoclinic HfO₂, eV": 5.68, "start": {"iao_charges": {"H268": -0.31, "Hf49": 1.53, "Hf33": 1.5, "Hf42": 1.48, "Hf38": 1.5, "O92": -0.75}, "localised orbitals over the valence edge of monoclinic HfO₂": [{"eV": 5.31, "spin": "both", "filling": 0.0, "largest_shares": {"Hf49": 0.21, "H268": 0.15, "Hf42": 0.09, "O108": 0.07}}]}, "top": {"iao_charges": {"H268": 0.17, "Hf49": 1.38, "Hf33": 1.38, "Hf42": 1.35, "Hf38": 1.43, "O92": -0.76}, "localised orbitals over the valence edge of monoclinic HfO₂": [{"eV": 2.1, "spin": "both", "filling": 1.0, "largest_shares": {"H268": 0.28, "Hf49": 0.16, "O92": 0.1, "Hf42": 0.08}}, {"eV": 5.31, "spin": "both", "filling": 0.0, "largest_shares": {"Hf49": 0.25, "Hf42": 0.11, "Hf33": 0.07, "O108": 0.07}}]}, "end": {"iao_charges": {"H268": 0.38, "Hf49": 1.31, "Hf33": 1.35, "Hf42": 1.31, "Hf38": 1.42, "O92": -0.71}, "localised orbitals over the valence edge of monoclinic HfO₂": [{"eV": 2.47, "spin": "both", "filling": 1.0, "largest_shares": {"Hf49": 0.26, "Hf42": 0.16, "Hf33": 0.15, "Hf38": 0.08}}, {"eV": 5.35, "spin": "both", "filling": 0.0, "largest_shares": {"Hf49": 0.21, "Hf33": 0.13, "Hf42": 0.09, "O108": 0.07}}]}}, "ends_in_HSE06": {"start": [{"atom": "H268", "bonds_angstrom": {"Hf49": 2.028, "Hf42": 2.259, "Hf33": 2.312, "Hf38": 2.462}, "bond_angles_degrees": [98.4, 101.6, 107.2, 107.7, 111.6, 127.4]}, {"atom": "Hf49", "bonds_angstrom": {"O191": 1.92, "O124": 1.995, "H268": 2.028, "O141": 2.052, "O108": 2.217, "O244": 2.261}}, {"atom": "Hf33", "bonds_angstrom": {"O89": 2.012, "O92": 2.016, "O52": 2.106, "O79": 2.136, "O108": 2.15, "O70": 2.186, "H268": 2.312}}, {"atom": "Hf42", "bonds_angstrom": {"O241": 1.908, "O122": 1.993, "O92": 2.08, "O244": 2.155, "O233": 2.167, "H268": 2.259, "O109": 2.4}}, {"atom": "Hf38", "bonds_angstrom": {"O85": 1.968, "O97": 2.044, "O121": 2.073, "O79": 2.113, "O109": 2.129, "O61": 2.234, "H268": 2.462}}, {"atom": "O92", "bonds_angstrom": {"Hf33": 2.016, "Hf42": 2.08, "Hf36": 2.118}, "bond_angles_degrees": [102.4, 119.7, 137.9]}], "end": [{"atom": "H268", "bonds_angstrom": {"O92": 0.974}}, {"atom": "Hf49", "bonds_angstrom": {"O191": 1.928, "O124": 2.044, "O141": 2.088, "O244": 2.229, "O108": 2.276}}, {"atom": "Hf33", "bonds_angstrom": {"O89": 2.027, "O108": 2.106, "O70": 2.11, "O79": 2.138, "O92": 2.156, "O52": 2.182}}, {"atom": "Hf42", "bonds_angstrom": {"O241": 1.907, "O122": 2.057, "O244": 2.136, "O233": 2.15, "O92": 2.219, "O109": 2.338}}, {"atom": "Hf38", "bonds_angstrom": {"O85": 1.998, "O97": 2.035, "O121": 2.079, "O79": 2.107, "O109": 2.142, "O61": 2.249}}, {"atom": "O92", "bonds_angstrom": {"H268": 0.974, "Hf33": 2.156, "Hf36": 2.204, "Hf42": 2.219}, "bond_angles_degrees": [85.9, 101.3, 102.0, 107.5, 108.6, 143.0]}]}, "near_atoms_in_HSE06_angstrom": {"start": {"H268": [-1.23, 0.01, 0.65], "O92": [0.94, -0.65, -0.16], "Hf42": [0.75, 0.23, 1.71], "Hf33": [-0.68, -1.46, -1.05], "O109": [0.29, 2.12, 0.31], "O79": [-1.57, 0.29, -1.91], "Hf38": [-1.58, 2.03, -0.71], "O122": [2.61, 0.73, 1.2], "O52": [0.35, -1.1, -2.85], "Hf36": [3.0, -0.39, -0.59], "O241": [1.19, -1.47, 2.48], "O108": [-1.93, -2.34, 0.46], "Hf49": [-2.53, -0.83, 1.97], "O88": [2.54, 1.39, -1.44], "O244": [-0.91, 0.29, 3.08], "O61": [-0.06, 2.41, -2.3], "O89": [0.29, -3.2, -1.29], "O121": [-1.94, 3.0, 1.09], "Hf23": [-0.07, 0.75, -3.65], "O233": [0.98, 2.0, 2.94], "Hf32": [1.66, 3.19, -1.06], "O97": [-3.53, 1.59, -0.29], "Hf48": [-0.12, 3.51, 1.85], "O70": [-2.37, -2.26, -2.18], "O73": [2.96, -2.02, -1.9], "O191": [-3.3, 0.89, 2.32], "O117": [3.31, -2.32, 0.79], "Hf27": [1.34, -2.88, -3.19]}, "top, those over 0.1 Å from the start": {"H268": [0.0, 0.0, 0.0], "Hf42": [0.78, 0.24, 1.86], "Hf33": [-0.8, -1.53, -1.12], "O108": [-1.95, -2.43, 0.41], "Hf49": [-2.44, -0.8, 1.89]}, "end, those over 0.1 Å from the start": {"H268": [1.01, 0.41, -0.88], "O92": [0.98, -0.43, -0.39], "Hf33": [-0.79, -1.47, -1.02], "Hf36": [3.18, -0.43, -0.58], "O241": [1.08, -1.53, 2.19], "O108": [-1.95, -2.48, 0.43], "Hf49": [-2.41, -0.82, 1.91], "O89": [0.36, -3.13, -1.2]}}, "other_routes_in_r²SCAN": ["Its top lies 0.02 eV over the given one's.", "Its top lies 0.00 eV over the given one's."], "run_times": ["r²SCAN relaxation in our DFT code (267 atoms): 128 s on 16 vCPUs (AMD EPYC).", "r²SCAN single point with a search for lower states in our DFT code, 4 runs (267 atoms): 174 to 1,131 s each on 32 vCPUs (AMD EPYC, AMD EPYC 9755).", "sketches of the reaction's routes from a model of springs: 4 s on 2 vCPUs (Intel Xeon).", "searches for saddles and their ends with a learned potential, and not DFT (267 atoms): 25 s on one shared H100.", "r²SCAN single point in our DFT code, 4 runs (267 atoms): 106 to 227 s each on 16 vCPUs (AMD EPYC, Intel Xeon).", "r²SCAN relaxation of a reaction's end in our DFT code, 8 runs (267 atoms): 131 to 1,692 s each on 16 vCPUs (AMD EPYC, Intel Xeon).", "r²SCAN elastic band in our DFT code, 3 runs (267 atoms): 576 to 994 s each on 32 vCPUs (AMD EPYC, AMD EPYC 9755).", "HSE06 relaxation in our DFT code (267 atoms): 445 s on 32 vCPUs (AMD EPYC).", "HSE06 single point with a search for lower states in our DFT code (267 atoms): 61 s on one H200.", "HSE06 relaxation of a reaction's end in our DFT code, 2 runs (267 atoms): 436 to 545 s each on 32 vCPUs (AMD EPYC, Intel Xeon).", "HSE06 elastic band in our DFT code (267 atoms): 2,303 s on 60 vCPUs (AMD EPYC).", "HSE06 single point with a search for lower states in our DFT code, 3 runs (267 atoms): 1,322 to 3,543 s each on 32 vCPUs (AMD EPYC, AMD EPYC 9755).", "HISS single point with a search for lower states in our DFT code, 3 runs (267 atoms): 1,837 to 4,583 s each on 32 vCPUs (AMD EPYC, AMD EPYC 9755).", "HISS single point with a search for lower states in our DFT code (267 atoms): 89 s on one H200.", "r²SCAN displacements of hydrogen in our DFT code, 3 runs (267 atoms): 388 to 516 s each on 16 vCPUs (Intel Xeon 6975P-C)."]}